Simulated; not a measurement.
{"formula": "LaZrZn4", "space_group": "P6/mmm", "property": "relaxed structure and formation energy", "method": {"name": "r²SCAN", "program": "dft", "known_error": "On alloys and other crystals with few anions or none in our tests, it missed measured formation enthalpies by 0.05 eV per atom and volumes by 1.5% on average. Its competing phases and elements may have used any of our builds. Put on one zero, their energies agreed within 0.13 meV per atom in nine of ten, but about one magnetic run in fifty ended in another state."}, "notes": ["A learned potential took the relaxation's first steps, and DFT finished it. No distortion of lower symmetry was looked for, except any that an order of spins or orbitals brings, so the crystal may be unstable against one.", "The hull is built from a list of measured and predicted phases of these elements, in the same method. Most of those were relaxed by a learned potential and then loosely by DFT, which in a few left the potential's cell as it was.", "In our tests the cohesive energies of 22 transition metals missed by 0.4 eV per atom on average, and a compound carries its elements' errors in proportion.", "The states at the Fermi level are averaged over about 0.1 eV.", "Our list of phases has no other structure of this formula, so none was compared."], "caution": "Some of these results are doubtful; see the notes after them.", "values": {"formation_energy_eV_per_atom": -0.381, "energy_above_hull_meV_per_atom": 6, "cohesive_energy_eV_per_atom": 2.97, "band_gap_eV": 0.0, "states_at_fermi_level_per_eV_per_atom": 0.57, "unenhanced_sommerfeld_coefficient_mJ_per_K2_per_mol_of_atoms": 1.33, "density_g_per_cm3": 6.75, "volume_Å3_per_atom": 20.15, "magnetic_order": "antiferromagnetic", "kind_of_order_is_decided_in_this_method": false, "net_moment_μB_per_formula_unit": 0.0, "dimensions_of_bonding": 3, "is_polar": false, "nearest_neighbours_Å": {"Zn–Zn": 2.51, "Zr–Zn": 2.89, "La–Zn": 3.37}, "neighbours": {"La": "12 Zn at 3.37 Å and 2 Zr at 3.69 Å", "Zr": "12 Zn at 2.89 Å and 2 La at 3.69 Å", "Zn": "4 Zn (3 at 2.51 and 1 at 2.88 Å), 3 Zr at 2.89 Å and 3 La at 3.37 Å"}, "lowest_mixture_of_other_formulas": [{"formula": "LaZn2", "space_group": "Imma", "share_of_atoms": 0.5, "formation_energy_eV_per_atom": -0.4, "structure_is_from": "the Materials Project"}, {"formula": "ZrZn2", "space_group": "Fd-3m", "share_of_atoms": 0.5, "formation_energy_eV_per_atom": -0.374, "structure_is_from": "the Materials Project"}], "energy_above_that_mixture_meV_per_atom": 6}, "structure": {"cell": {"a": 4.352, "c": 7.372}, "sites": [["La", "1a", 0, 0, 0], ["Zr", "1b", 0, 0, 0.5], ["Zn", "4h", "1/3", "2/3", 0.3049]], "relaxed_in": "r²SCAN", "before_relaxation": {"source": "a calculated one from the Alexandria database", "space_group": "P6/mmm", "cell": {"a": 4.4, "c": 7.338}, "sites": [["La", "1a", 0, 0, 0], ["Zr", "1b", 0, 0, 0.5], ["Zn", "4h", "1/3", "2/3", 0.3012]]}}, "notes_on_the_results": {"notes": ["The formation energy is relative to double hcp La, ω-Zr (lower in r²SCAN than its usual form) and hcp Zn.", "The magnetic order is undecided, since the lowest states are too close to rank with confidence. DFT often gives a metal weak moments that the real one lacks, so this one's may not be real."]}, "run_times": {"relaxation_and_ground_state": ["The learned potential PET-MAD, first guess at the structure, which DFT may not use (6 atoms): 10 s on 4 vCPUs (AMD EPYC).", "r²SCAN single point, 9 runs: from 8 s (6 atoms, 320 k-points, light settings) to 41 s (12 atoms, 160 k-points, spin-polarised, light settings) on 4 vCPUs (AMD EPYC), summing to 2.8 min.", "r²SCAN single point, 3 runs (spin-polarised): from 19 s (12 atoms, 256 k-points, light settings) to 28 s (24 atoms, 96 k-points, light settings) on 16 vCPUs (AMD EPYC), summing to 66 s.", "r²SCAN relaxation, 2 runs (spin-polarised): 11 s (6 atoms, 405 k-points, 5 steps) and 27 s (12 atoms, 576 k-points, 4 steps) on 16 vCPUs (AMD EPYC).", "r²SCAN single point with band energies (12 atoms, 576 k-points, bands at 101 k-points, spin-polarised): 34 s on 16 vCPUs (AMD EPYC).", "Together these used 49 vCPU-minutes."]}}